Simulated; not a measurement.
{"formula": "NaLi2MnO4", "space_group": "Pmn2_1", "property": "magnetic ordering temperature, exchange couplings and magnons", "method": {"name": "r²SCAN+U (U = 1.7 eV on Mn) fit to collinear orders' energies, with a classical Monte Carlo", "program": "The DFT code and UppASD 6.0.2", "known_error": "On oxides and fluorides with a U it was mostly too low, and came within a quarter of the measured ordering temperature for 7 of 9 in our first test but only 1 of 11 in a second, where it gave 0.1 to 2 times the measured one, and it was far too high for a ferromagnetic iodide."}, "notes": ["The couplings are from the energies of collinear orders, with the relaxed crystal held. 18 runs were made, in cells of up to 32 atoms. The k-meshes have 32 to 72 points.", "The Curie–Weiss temperature is much rougher than an ordering temperature, and can have the wrong sign where couplings compete.", "A coupling's neighbours are the number of such pairs that an atom of its first site has, on average.", "With the same couplings, quantum spins S would have mean-field and Curie–Weiss temperatures (S + 1)/S times as large as these classical ones.", "With a U the couplings and magnons may still be too strong. Classical spins order too low, which can hide that in the temperature.", "The remaining notes are on the crystal's structure and ground state.", "In our tests on oxides, the gap in r²SCAN with a U missed measured ones by 0.5 eV on average, and was about as often too wide as too narrow.", "r²SCAN+U can choose the wrong magnetic order, or give one to a crystal that really has none."], "values": {"curie_temperature_K": 11, "mean_field_temperature_K": 15, "curie_weiss_temperature_K": 15, "model_keeps_the_order": true, "magnon_bandwidth_meV": 7.1, "spin_wave_stiffness_meV_Å2": 14, "exchange_stiffness_pJ_per_m": 0.12, "mean_spins_with_what_they_induce_μB": {"Mn": 2.0}, "chief_couplings": [{"pair": "Mn–Mn", "distance_Å": 4.73, "neighbours": 4, "J_meV": 0.21}, {"pair": "Mn–Mn", "distance_Å": 5.0, "neighbours": 2, "J_meV": -0.12}, {"pair": "Mn–Mn", "distance_Å": 5.17, "neighbours": 2, "J_meV": 0.26}, {"pair": "Mn–Mn", "distance_Å": 5.36, "neighbours": 4, "J_meV": 0.67}]}, "structure": {"cell": {"a": 7.007, "b": 5.168, "c": 4.995}, "sites": [["Na", "2a", 0, 0.2095, 0], ["Li", "4b", 0.2486, 0.3186, 0.4842], ["Mn", "2a", 0, 0.8097, 0.4729], ["O", "2a", 0, 0.1339, 0.5327], ["O", "2a", 0, 0.7673, 0.136], ["O", "4b", 0.1981, 0.6716, 0.601]], "relaxed_in": "r²SCAN+U (U = 1.7 eV on Mn)", "starting_structure": "a calculated one from the Open Quantum Materials Database"}, "ground_state": {"method": "r²SCAN+U", "program": "dft", "energy_above_hull_meV_per_atom": 46, "magnetic_order": "ferromagnetic"}, "notes_on_the_results": {"notes": ["They are fitted to E = −Σ J e·e over pairs of unit vectors, so a positive J favours parallel spins. There are 7 couplings, out to 8.6 Å, which take in those of longer bonds. Of the couplings, 3 are too small to tell from none, and taken as none. The fit has no separate term for 3 bonds within that reach, the shortest at 7.19 Å, so their couplings are either missing or taken in by others. The fit misses the energies by 0.01 meV per spin, where those energies span 3.6 meV per spin.", "All of one atom's couplings add up to: Mn +3.82 meV.", "In the model this order is stable against every small turn, so no spiral, canting or other order lies lower.", "The magnons are from linear spin-wave theory without anisotropy. Their stiffness is the geometric mean of three principal values that run from 8.0 to 22 meV Å²."]}, "run_times": {"this_property": ["r²SCAN+U single point, 11 runs (32 atoms, spin-polarised): from 8 s to 32 s (both of those: 32 k-points) on 16 vCPUs, summing to 4.0 min.", "r²SCAN+U single point, 7 runs (spin-polarised): from 25 s (16 atoms, 72 k-points) to 55 s (32 atoms, 32 k-points) on 4 vCPUs (Intel Xeon), summing to 5.4 min.", "UppASD, classical Heisenberg Monte Carlo temperature scan with the model's ground state and spin waves (2 spins and 12 couplings per cell, supercells of some thousands of spins): 23 s on 16 vCPUs (AMD EPYC).", "Together these used 92 vCPU-minutes."]}}